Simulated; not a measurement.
{"formula": "Sr3Zn2Al9", "space_group": "Immm", "property": "plasma frequency and Fermi velocity", "method": {"name": "r²SCAN", "program": "The DFT code and BoltzTraP2 26.3.1", "known_error": "In our tests on 28 metals, its plasma frequencies missed the measured ones by 13% in the median and were mostly too high, most of all in the magnets Fe and FeSn, at 1.7 and 2.6 times the measured."}, "notes": ["BoltzTraP2 interpolated the bands from 5940 irreducible k-points. The sums over the Fermi surface are at 300 K, without spin–orbit coupling. The plasma frequency is Drude's, unscreened. All electrons are taken to have one mean free path λ, which isn't calculated. Correlations that make electrons heavier are left out."], "values": {"plasma_frequency_eV": 4.08, "rms_fermi_velocity_1e5_m_per_s": 6.27, "resistivity_times_mean_free_path_1e-16_ohm_m2": 19.7, "lowest_plasma_frequency_eV": 3.9, "highest_plasma_frequency_eV": 4.34, "resistivity_times_mean_free_path_along_best_axis_1e-16_ohm_m2": 17.6, "resistivity_times_mean_free_path_along_worst_axis_1e-16_ohm_m2": 21.6}, "structure": {"cell": {"a": 4.503, "b": 10.248, "c": 12.981}, "sites": [["Sr", "2a", 0, 0, 0], ["Sr", "4i", 0, 0, 0.3097], ["Zn", "4h", 0, 0.2087, 0.5], ["Al", "2d", 0.5, 0, 0.5], ["Al", "8l", 0, 0.2782, 0.1363], ["Al", "8l", 0, 0.3647, 0.3402]], "relaxed_in": "r²SCAN", "starting_structure": "a calculated one from the Alexandria database"}, "ground_state": {"method": "r²SCAN", "program": "dft", "energy_above_hull_meV_per_atom": 101, "magnetic_order": "none"}, "notes_on_the_results": {"notes": ["The plasma frequency is 4.34 eV along a, 3.99 along c and 3.90 along b, with a root mean square of 4.08. On their own k-mesh, these sums have 0.35 states per eV and atom at the Fermi level.", "The resistivity times λ is 17.6 × 10⁻¹⁶ Ω m² along a, 20.4 along b and 21.6 along c, with a harmonic mean of 19.7."]}, "run_times": {"this_property": ["r²SCAN single point with band energies, 14 runs (14 atoms, 135 k-points): from 6 s (bands at 54 k-points) to 60 s (bands at 1,980 k-points) on 16 vCPUs (AMD EPYC), summing to 5.7 min.", "BoltzTraP2, band interpolation and Boltzmann transport, 5 runs (14 atoms, 6 bands): from 4 s (54 irreducible k-points) to 26 s (2,236 irreducible k-points) on 4 vCPUs (Intel Xeon), summing to 46 s.", "BoltzTraP2, band interpolation and Boltzmann transport (14 atoms, 6 bands, 5,940 irreducible k-points): 3.4 min on 32 vCPUs (AMD EPYC).", "Together these used 3.4 vCPU-hours."]}}